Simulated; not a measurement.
{"formula": "BaSi4O9", "space_group": "P321", "property": "point defect", "of": {"defect": "Cr on Si's site", "site": ["Si", "6g", 0.1477, 0.6649, 0.4125]}, "method": {"name": "HSE06 supercell at one k-point, with the atoms held where r²SCAN left them after a search in PBEsol, and corrected for its size", "program": "VASP 6.6.1, with our DFT code for the band gap and the permittivities, and pydefect 0.10.1 for the correction", "known_error": "Twelve levels of V to Ni in five semiconductors, none an oxide or halide, lay 0.2 eV too near the valence band on average and up to 0.75."}, "notes": ["Charges from +2 to −2 were calculated, in a supercell of 126 atoms whose images lie 11.3 Å apart. There, at one mean-value k-point, away from Γ, VASP relaxed 32 defect structures with PBEsol, and then, with r²SCAN, the best at each charge that the defect held. A relaxation stops, often at its first step in the second functional, once it is predicted to gain under 4 meV more in the first or 8 meV in the second, and that gain is counted. One that runs out of steps may have up to 50 meV left. The size correction (after Kumagai and Oba) uses a static permittivity of 8.3 to 9.2 by axis. Of two sites it is on the one that is lowest at a charge of +2, by 0.19 eV in PBEsol. Its other charges were started only there, and on another site its levels may differ. Of the four sites that Si has, only three were calculated.", "VASP then ran HSE06 on five of the defect's structures and on the perfect cell, with the atoms held. Those are the states that were stable in r²SCAN or might become so, with any other spin that lay lowest in PBEsol but that neither of the two could hold, and the hybrid hasn't tested any other charge. The valence-band top is the perfect cell's highest level, moved by r²SCAN's step from its k-point to the true top, and the gap of 6.5 eV is HSE06's by our DFT code.", "Only the nearest neighbours are listed, so longer bonds may be left out.", "The remaining notes are on the crystal's structure and ground state.", "The measured crystal that matches it was made under high pressure, and may be only metastable at normal pressure.", "A real form can lie above another if it is made at high pressure or temperature. DFT can also misrank two forms, as r²SCAN puts rutile above anatase, and hcp Co above bcc.", "The gap in r²SCAN is typically 20 to 30% too narrow, by our tests."], "caution": "Some of these results are doubtful; see the notes after them.", "values": {"host_band_gap_eV": 6.45, "stable_charges": [1, 0, -1, -2], "transition_levels": [{"charges": "+1/0", "above_valence_band_eV": 1.3, "below_conduction_band_eV": 5.16}, {"charges": "0/-1", "above_valence_band_eV": 3.24, "below_conduction_band_eV": 3.22}, {"charges": "-1/-2", "above_valence_band_eV": 5.05, "below_conduction_band_eV": 1.41}]}, "structure": {"cell": {"a": 11.266, "c": 4.487}, "sites": [["Ba", "3e", 0.3343, 0, 0], ["Si", "1a", 0, 0, 0], ["Si", "2d", "1/3", "2/3", 0.9032], ["Si", "3f", 0.8188, 0, 0.5], ["Si", "6g", 0.1477, 0.6649, 0.4125], ["O", "3f", 0.5289, 0, 0.5], ["O", "6g", 0.0713, 0.1491, 0.7657], ["O", "6g", 0.1114, 0.7863, 0.33], ["O", "6g", 0.186, 0.6018, 0.1308], ["O", "6g", 0.2586, 0.7406, 0.6759]], "relaxed_in": "r²SCAN", "starting_structure": "a measured one from the Crystallography Open Database"}, "ground_state": {"method": "r²SCAN", "program": "our DFT code", "energy_above_hull_meV_per_atom": 30, "magnetic_order": "none"}, "notes_on_the_results": {"notes": ["As the Fermi level rises through the gap, the defect's charge goes from +1 to 0, then −1, then −2. (+1/0) lies 1.30 eV above the valence-band top and 5.16 eV below the conduction-band bottom. (0/−1) lies 3.24 eV above the valence-band top and 3.22 eV below the conduction-band bottom. (−1/−2) lies 5.05 eV above the valence-band top and 1.41 eV below the conduction-band bottom.", "Counting from the valence-band top, the study from r²SCAN's energies, in the same gap, has (+2/+1) at 0.40 eV; (+1/0) at 1.89 eV; (0/−1) at 3.70 eV; (−1/−2) at 5.43 eV.", "At a charge of +1, with one unpaired electron and 81% of the atoms' spin on one Cr, it has 4 O at 1.70 to 1.79 Å, where Si had 4 O at 1.61 to 1.65 Å. At a charge of 0, with two unpaired electrons and 96% of the atoms' spin on one Cr, it has 4 O at 1.77 to 1.85 Å, where Si had 4 O at 1.61 to 1.65 Å, and lies 0.3 Å off the site. At a charge of −1, with three unpaired electrons and 97% of the atoms' spin on one Cr, it has 5 O at 1.86 to 2.19 Å, where Si had 4 O at 1.61 to 1.65 Å, and lies 0.3 Å off the site. At a charge of −2, with four unpaired electrons and 98% of the atoms' spin on one Cr, it has 4 O at 1.96 to 2.03 Å, where Si had 4 O at 1.61 to 1.65 Å, and 2 O atoms have moved 0.7 to 0.8 Å away from the defect's site.", "At a charge of +2, HSE06 leaves a force of 1.3 eV/Å, net of any in the perfect cell, on an atom of a localised state that misses being stable by 0.18 eV, so that state might gain up to some tenths of an eV by relaxing.", "At a charge of 0 at least one starting structure didn't settle, or rearranged the whole cell, and is left out. It didn't settle on every site, so a lower one may have been missed. Where Cr has a partly filled d or f shell, its levels are less sure, since its structures and spins come from semilocal functionals, and a hybrid too can misplace such a shell.", "HSE06 often makes so wide a gap too narrow, by a few tenths of an eV or, in the widest, by over 2 eV, so levels may lie further from one edge or both than is given, and one just inside the true gap may be missed.", "The remaining notes are on the crystal's structure and ground state.", "The crystal's relaxation began in space group P3 with 42 atoms in the primitive cell, and ended within 0.03 Å of the higher symmetry of space group P321.", "Another structure of this formula, one from the Materials Project in space group P-6c2, lies 21 meV per atom below the crystal."]}, "run_times": {"this_property": ["Our DFT code, r²SCAN single point (42 atoms, 20 k-points): 67 s on 4 vCPUs (AMD EPYC 7R43).", "Our DFT code, HSE06 single point with band energies (42 atoms, 20 k-points, bands at 1 k-point): 3.0 min on 16 vCPUs (AMD EPYC).", "Our DFT code, r²SCAN single point with band energies (42 atoms, 45 k-points, bands at 4 k-points): 14 s on 16 vCPUs (AMD EPYC).", "Our DFT code, r²SCAN DFPT Γ-point phonons, permittivity and Born charges with their ground state (42 atoms, 20 k-points, further k-points of its own for the field's response): 2.5 min on 16 vCPUs (AMD EPYC).", "pydefect, finite-size charge corrections, 30 runs: 2 to 3 s each on 4 vCPUs, summing to 79 s.", "Its runs, timed or not, include those on the perfect crystal, and the semilocal search for the defect's structures."]}}